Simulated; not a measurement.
{"formula": "Rh2Pt9Cu", "space_group": "P4/mmm", "property": "electric field gradients and quadrupole couplings", "method": {"name": "r²SCAN", "program": "dft", "known_error": "These runs use the DFT code's usual PAW data, as the ground state did."}, "notes": ["The gradients are for atoms at rest. Vzz is the tensor's principal value of largest size. A coupling is the size of eQVzz/h, for the isotope's tabulated quadrupole moment Q (Stone, IAEA, INDC(NDS)-0833, 2021). A site's number counts its element's sites in the structure's order.", "Spin–orbit coupling is left out, which can move the gradients at and beside Pt. In our tests it moved some heavy elements' by next to nothing, and Bi's in Bi₂Se₃ by over half.", "The gradients are those of the magnetic state, whose order, uneven filling of the orbitals or slight distortion can give a site a gradient or an asymmetry that the structure's symmetry forbids. Where it makes a site's atoms differ, the largest is given. An NQR line leaves out the hyperfine field of that order, which would split it.", "The remaining notes are on the crystal's structure and ground state.", "The magnetic orders were compared without spin–orbit coupling, which is strong on Rh, and can change which is lowest."], "caution": "Some of these results are doubtful; see the notes after them.", "structure": {"cell": {"a": 3.891, "c": 11.7}, "sites": [["Rh", "2g", 0, 0, 0.3347], ["Pt", "1c", 0.5, 0.5, 0], ["Pt", "2e", 0, 0.5, 0.5], ["Pt", "2h", 0.5, 0.5, 0.3297], ["Pt", "4i", 0, 0.5, 0.1632], ["Cu", "1a", 0, 0, 0]], "relaxed_in": "r²SCAN", "starting_structure": "a calculated one from the Alexandria database"}, "values": {"sites": {"Rh": {"Vzz_1e21_V_per_m2": 0.71, "asymmetry": 0.0}, "Pt1": {"Vzz_1e21_V_per_m2": -0.47, "asymmetry": 0.0, "Vzz_axis": "along c"}, "Pt2": {"Vzz_1e21_V_per_m2": 1.78, "asymmetry": 0.95, "Vzz_axis": "at right angles to c"}, "Pt3": {"Vzz_1e21_V_per_m2": -3.0, "asymmetry": 0.0, "Vzz_axis": "along c"}, "Pt4": {"Vzz_1e21_V_per_m2": -1.46, "asymmetry": 0.4, "Vzz_axis": "at right angles to c"}, "Cu": {"Vzz_1e21_V_per_m2": 0.86, "asymmetry": 0.0, "isotope": "63Cu", "quadrupole_coupling_size_MHz": 4.56, "highest_NQR_line_MHz": 2.28}}}, "ground_state": {"method": "r²SCAN", "program": "dft", "energy_above_hull_meV_per_atom": 12, "magnetic_order": "antiferromagnetic"}, "notes_on_the_results": {"notes": ["At Pt1, a coarser mesh of k-points changes the gradient by 6%.", "At Pt2, a coarser mesh of k-points changes the gradient by 22%.", "At Pt3, a coarser mesh of k-points changes the gradient by 5%.", "At Pt4, a coarser mesh of k-points changes the gradient by 12%.", "By Löwdin's projections in the DFT code, Pt2's d orbitals hold 8.89 electrons, and dxy + dx²−y² − (dxz + dyz)/2 − dz² is +0.04, with z along the axis of Vzz; Pt3's d orbitals hold 8.92 electrons, and dxy + dx²−y² − (dxz + dyz)/2 − dz² is −0.02, with z along the axis of Vzz; Pt4's d orbitals hold 8.95 electrons, and dxy + dx²−y² − (dxz + dyz)/2 − dz² is +0.08, with z along the axis of Vzz. These counts move charge from anions to cations, so they compare only between sites with like neighbours, and to about 0.03 electron. A positive imbalance makes Vzz more positive, but uneven p orbitals, which aren't counted, often outweigh it.", "The gradient at Pt1, Pt2, Pt3 and Pt4 is what is left of large parts that cancel.", "At Rh and Cu, a coarser mesh of k-points may change the gradient by up to a quarter, or by 0.04 × 10²¹ V/m² where it is small.", "We haven't compared a gradient at Pt1, Pt2, Pt3 and Pt4 with measurement, so the known error doesn't cover it.", "Where the asymmetry is near 1, Vzz's sign and axis say little.", "The remaining notes are on the crystal's structure and ground state.", "DFT often gives a metal weak moments that the real one lacks, so this one's may not be real.", "Spin–orbit coupling takes the ground state's largest spin moment from 0.61 to 0.16 μB."]}, "run_times": {"this_property": ["r²SCAN single point with electric field gradients (12 atoms, 1,024 k-points, spin-polarised): 2.4 min on 16 vCPUs (Intel Xeon).", "r²SCAN single point with electric field gradients on a coarser k-mesh as a check (12 atoms, 486 k-points, spin-polarised): 2.1 min on 4 vCPUs (Intel Xeon).", "r²SCAN single point (12 atoms, 486 k-points, spin-polarised): 61 s on 16 vCPUs (AMD EPYC).", "Together these used 63 vCPU-minutes."]}}